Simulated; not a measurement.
{"formula": "Ca6In2O", "space_group": "Fm-3m", "property": "optical response and colour of a metal", "method": {"name": "r²SCAN", "program": "dft", "known_error": "In our tests on 21 metals, its reflectance near 633 nm missed the measured one by 4 percentage points in the median, but by 19 to 28 in copper, TiN and AuAl₂, and in an earlier test by 38 in VN."}, "notes": ["The spectrum is that of independent particles, without local fields or spin–orbit coupling. The free electrons' damping isn't calculated, but taken as 0.1 eV. The transitions between bands are smeared by 0.1 eV, and their lifetimes, which would smooth peaks and dips, are left out.", "A reflectance is a flat surface's at normal incidence, and the colour is that of its mirror reflection in daylight. They and ε are means over polarisations. The film is free-standing and has that mean ε, and the sunlight is AM1.5G. The sphere is far smaller than the wavelength, and a value for a range is a mean over photon energy. The dip is the lowest clear local minimum from 390 to 750 nm, and its place is only rough.", "These are the figures of the magnetic order that is given, and can change much with that order. The plasma energy and colour can be far off if the moments are false.", "The lowest plasmon is taken as the first energy at which ε₁ rises through zero with an ε₂ under 2, or under 5 if that zero is sharp. The strongest peak of energy loss can lie far higher. Over 8 eV ε₁ often grazes zero, so the plasmon can be many eV wide, and another zero could have counted. Its energy hasn't been tested against measurement.", "The remaining notes are on the crystal's structure and ground state.", "r²SCAN can give a metal moments that are too large, or that the real one lacks, and can choose the wrong order."], "values": {"unscreened_plasma_energy_of_free_electrons_eV": 2.84, "lowest_plasmon_eV": 8.85, "interband_onset_eV": null, "reflectance_percent": {"450 nm": 51, "550 nm": 50, "633 nm": 56, "650 nm": 57}, "permittivity_at_633_nm": {"ε1": -3.7, "ε2": 18}, "dip_in_reflectance": {"wavelength_nm": 480, "reflectance_percent": 44}, "interband_ε2": {"0.5 eV": 5.1, "0.75 eV": 3.6, "1 eV": 6.5, "1.25 eV": 9.7, "1.5 eV": 15, "2 eV": 16, "3 eV": 5.2, "5 eV": 6.0}, "plasmonic_quality_−ε1/ε2_at_633_nm": 0.2, "colour_CIELAB": {"L*": 76, "a*": 6, "b*": 1, "C*": 6}, "sunlight_absorbed_by_an_opaque_piece_percent": 53, "daylight_through_a_10_nm_film_percent": 34, "absorption_of_a_small_sphere_in_water_um2_per_um3": {"400 to 700 nm": 27, "700 to 1350 nm": 4.8}, "mean_interband_ε2_from_800_to_2500_nm": 7.5}, "structure": {"cell": {"a": 9.946}, "sites": [["Ca", "24e", 0.2406, 0, 0], ["In", "8c", 0.25, 0.25, 0.25], ["O", "4a", 0, 0, 0]], "relaxed_in": "r²SCAN", "starting_structure": "a calculated one from the Alexandria database"}, "ground_state": {"method": "r²SCAN", "program": "dft", "energy_above_hull_meV_per_atom": 46, "magnetic_order": "ferromagnetic"}, "notes_on_the_results": {"notes": ["The mean ε₁ first rises through zero at 0.79 eV, but with an ε₂ of 5.4 that is too damped to count as a plasmon. The lowest zero that is sharp, or has little loss, is the plasmon at 8.85 eV.", "Up to 8 eV, the mean ε₂ of the transitions between bands has local peaks of 24 at 1.8 eV, 6.7 at 4.0 eV and 6.0 at 5.0 eV. It is already over 1 at 0.3 eV, the lowest energy that is looked at, so no onset is given. A clear window, in which it stays under 1 just above the plasmon, is looked for only where the plasmon lies under 5 eV.", "Between 0.5 and 5 eV, a small sphere of it in water absorbs with its most prominent peak at 3.08 eV, where its cross-section for each volume is 72 μm² per μm³ and ε is −2.6 + 4.4i. The sphere's plasmon needs ε₁ near −3.5 and a small ε₂."]}, "run_times": {"this_property": ["r²SCAN single point with independent-particle optics (9 atoms, 7×7×7 k-mesh, 98 empty bands, spin-polarised): 31 min on 4 vCPUs (AMD EPYC)."]}}